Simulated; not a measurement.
{"formula": "NaCuZrS3", "space_group": "Cmcm", "property": "point defect", "of": {"defect": "Mg on Cu's site"}, "method": {"name": "r²SCAN supercell at one k-point, searched from several starting structures in PBEsol, corrected for its size, and set against HSE06's band edges", "program": "VASP 6.6.1, with our DFT code for the band edges and the permittivity, and pydefect 0.10.1 for the correction"}, "notes": ["Charges from +1 to −1 were calculated, in a supercell of 60 atoms whose images lie 9.8 Å apart. There, at one mean-value k-point, away from Γ, VASP relaxed ten defect structures with PBEsol, and then, with r²SCAN, the best at each charge that the defect held. A relaxation stops, often at its first step in the second functional, once it is predicted to gain under 4 meV more in the first or 8 meV in the second, and that gain is counted. One that runs out of steps may have up to 50 meV left. The size correction (after Kumagai and Oba) uses a static permittivity of 10 to 69 by axis.", "Only the nearest neighbours are listed, so longer bonds may be left out.", "The remaining notes are on the crystal's structure and ground state.", "r²SCAN puts Cu's and Ag's filled d levels too high, so such a compound's gap is typically 0.6 to 1.1 eV too narrow, and can close."], "caution": "Some of these results are doubtful; see the notes after them.", "values": {"host_band_gap_eV": 1.4, "stable_charges": [1, 0], "further_charges_may_be_stable": true, "transition_levels": [{"charges": "+1/0", "above_valence_band_eV": 1.31, "below_conduction_band_eV": 0.09, "kind": "electron localised at the defect"}], "formation_energy_with_fermi_level_at_valence_band_top_eV": {"+1": 0.16, "0": 1.47}, "formation_energy_with_fermi_level_in_mid_gap_eV": 0.86, "growth_for_these_energies": {"favours_the_defect": "most", "chemical_potentials_from_elements_at_0_K_eV": {"Mg": -2.23, "Cu": 0.0}, "in_equilibrium_with": ["elemental Cu", "solid Na₂Cu₂Zr₃S₈ (structure by analogy)", "solid MgS from the Materials Project", "solid Na₂ZrS₃ from the Materials Project"]}, "unpaired_electrons": {"+1": 0, "0": 1}}, "structure": {"cell": {"a": 3.704, "b": 12.969, "c": 9.782}, "sites": [["Na", "4c", 0, 0.2501, 0.25], ["Cu", "4c", 0, 0.5302, 0.25], ["Zr", "4a", 0, 0, 0], ["S", "4c", 0, 0.9229, 0.25], ["S", "8f", 0, 0.3693, 0.5604]], "relaxed_in": "r²SCAN", "starting_structure": "a calculated one from the Materials Project"}, "ground_state": {"method": "r²SCAN", "program": "our DFT code", "energy_above_hull_meV_per_atom": 0, "magnetic_order": "none"}, "notes_on_the_results": {"notes": ["Aligned by the mean electrostatic potential, HSE06's valence-band top lies 0.52 eV below r²SCAN's, and its conduction-band bottom 0.09 eV above r²SCAN's, whose gap is 0.79 eV with the supercell's settings. Unless it is said below, a deep level stays put while those edges move, so its depth changes by that edge's shift.", "At the level (+1/0) the electron is localised on a pair of Zr that were 3.67 Å apart. Its energy is taken from the orbital that it fills, in the distorted cell with that orbital empty, since r²SCAN would spread it out, and moves with the conduction-band bottom from r²SCAN to HSE06. It isn't known whether the defect can turn negative, since no starting structure put a second electron into the first one's distortion.", "At a charge of +1, it has 4 S at 2.34 Å, where Cu had 4 S at 2.27 to 2.32 Å. At a charge of 0 the defect has the localised electron. It is shared by two Zr, which close from 3.67 to 3.53 Å and hold 31% of its orbital each. Farther out, two Na at 4.43 Å move most, by 0.13 to 0.16 Å.", "At a charge of −1 the extra electrons spread widely from each of the search's usual starting structures that settled in PBEsol, whose conduction band lies too low. So four distorted starting structures were relaxed again at a k-point where that band lies 0.12 eV higher. None gave a settled structure with those electrons localised in the gap. A DX centre isn't ruled out.", "These further numbers aren't settled. The distortion that traps the electron costs 0.32 eV, so that its light would peak at 0.99 eV."], "on_the_method": {"known_error": "Twenty donors' levels were 0.15 eV from measured ones on average, but the seven deeper than 0.1 eV were 0.4 off and the worst 1.4; formation energies were 0.5 eV off for Schottky and Frenkel pairs, nearly all in halides, and a like calculation of neutral oxygen vacancies was 0.8 eV off."}}, "run_times": {"this_property": ["Our DFT code, r²SCAN single point (12 atoms, 48 k-points): 5 s on 4 vCPUs (AMD EPYC).", "Our DFT code, HSE06 single point with band energies (12 atoms, 96 k-points, bands at 1 k-point): 95 s on 16 vCPUs (AMD EPYC).", "Our DFT code, r²SCAN single point with band energies (12 atoms, 96 k-points, bands at 4 k-points): 12 s on 4 vCPUs (AMD EPYC).", "Our DFT code, r²SCAN DFPT Γ-point phonons, permittivity and Born charges with their ground state (12 atoms, 120 k-points, 675-point k-mesh for the density and further k-points of its own for the field's response): 2.2 min on 16 vCPUs (AMD EPYC).", "pydefect, finite-size charge corrections, 12 runs: 2 to 5 s each on 4 vCPUs (AMD EPYC), summing to 38 s.", "Its runs, timed or not, include those on the perfect crystal, and any on an element, but not those behind its hull of competing phases."]}}